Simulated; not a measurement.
{"formula": "Ba8P4OF2", "space_group": "I4/mmm", "property": "orbital make-up of the electronic states", "method": {"name": "r²SCAN+rVV10, with Löwdin's projections of the states", "program": "our DFT code", "known_error": "In our tests on 61 crystals, our DFT code and VASP agreed within 0.05 eV on a centre and 1 point on a share nine times in ten, but another choice of orbitals often changes a share by 10 to 60% of itself, and typically moves a centre by 0.1 eV, or by 0.3 for an early metal's d and 0.7 for a metal's p."}, "notes": ["Our DFT code projects the states on free atoms' orbitals, made orthogonal by Löwdin's method, and our own script averages over energy, so counts and shares are approximate.", "A shell's centre is the mean energy of the middle 80% of its filled states, over all its element's atoms, and its marks are the means around their 10% and 90% points. Its count includes its share of the bonds, so a formally empty shell has one too.", "What a shell has below the lowest energy that is counted, as in the 2s bands of N, O and F, is left out, so its count can be short.", "Energies are from the valence-band top, and states are counted down to −12 eV, or −17 for Ba 5p. A shell may have gaps between its marks, so its centre is a mean and needn't be a level. Weight in a distant band can pull a mark far out, and the centre too.", "The shares of the highest filled and the lowest empty state are means over any states that are degenerate with them. Those within 0.3 eV can differ, since a flatter band nearby can outweigh that state.", "The rest of the states lies in shells that aren't named, such as most elements' outer s, or in no orbital, as between the atoms. Most metals' empty p shells aren't projected on, so their neighbours' counts and shares take in part of that weight.", "The empty d shell of Ba is projected on for the shares, and not for the counts.", "The d shell of Ba is wide enough to take in part of the neighbours' states, so its weight in the filled states can be too high.", "These states are calculated without spin–orbit coupling, which would split Ba 5p."], "caution": "The crystal's structure or ground state is in some doubt; see the notes after the results.", "values": {"filled_shells": {"Ba 5p": {"electrons_per_atom": 5.9, "centre_eV": -13.3, "lower_mark_eV": -13.9, "upper_mark_eV": -12.1}, "P 3p": {"electrons_per_atom": 4.9, "centre_eV": -0.81, "lower_mark_eV": -1.4, "upper_mark_eV": -0.4}, "O 2p": {"electrons_per_atom": 5.3, "centre_eV": -2.78, "lower_mark_eV": -3.5, "upper_mark_eV": -1.6}, "F 2p": {"electrons_per_atom": 5.6, "centre_eV": -6.7, "lower_mark_eV": -7.1, "upper_mark_eV": -6.3}}, "shares_within_0.3_eV_of_the_valence_band_top_percent": {"P 3p": 82, "Ba 5d": 12, "the rest": 6}, "shares_within_0.3_eV_of_the_conduction_band_bottom_percent": {"Ba 5d": 97, "P 3p": 1, "the rest": 1}, "shares_of_the_highest_filled_state_percent": {"P 3p": 93, "Ba 5d": 2, "the rest": 5}, "shares_of_the_lowest_empty_state_percent": {"Ba 5d": 100}}, "structure": {"cell": {"a": 5.038, "c": 35.313}, "sites": [["Ba", "4c", 0, 0.5, 0], ["Ba", "4d", 0, 0.5, 0.25], ["Ba", "4e", 0, 0, 0.0861], ["Ba", "4e", 0, 0, 0.3457], ["P", "4e", 0, 0, 0.1788], ["P", "4e", 0, 0, 0.4352], ["O", "2a", 0, 0, 0], ["F", "4e", 0, 0, 0.2733]], "relaxed_in": "r²SCAN+rVV10", "starting_structure": "a calculated one from the Open Quantum Materials Database"}, "ground_state": {"method": "r²SCAN+rVV10", "program": "our DFT code", "energy_above_hull_meV_per_atom": 53, "magnetic_order": "none"}, "notes_on_the_results": {"notes": ["The highest energy at which Ba 5p holds most of the states is −11.74 eV, and the next band begins 3.15 eV above that.", "The remaining notes are on the crystal's structure and ground state.", "At its size, the gap in r²SCAN+rVV10 is typically 20 to 40% too narrow, by our tests, and can be under half the real one."]}, "run_times": {"this_property": ["Our DFT code, r²SCAN+rVV10 single point with density of states, 2 runs (15 atoms, 6×6×6 k-mesh, 11×11×11 k-mesh for the density of states): 44 to 54 s each on 16 vCPUs (AMD EPYC).", "Of these, the runs added for the analysis of the shells (methods run: r²SCAN+rVV10) used 12 vCPU-minutes.", "Of these, the runs added for the analysis of the band edges (methods run: r²SCAN+rVV10) used 14 vCPU-minutes.", "A calculation may also rest on runs that weren't added for it."]}}